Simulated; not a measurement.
{"formula": "CaYbAsBr", "space_group": "R3m", "property": "orbital make-up of the electronic states", "method": {"name": "r²SCAN+rVV10, with Löwdin's projections of the states", "program": "our DFT code", "known_error": "In our tests on 61 crystals, our DFT code and VASP agreed within 0.05 eV on a centre and 1 point on a share nine times in ten, but another choice of orbitals often changes a share by 10 to 60% of itself, and typically moves a centre by 0.1 eV, or by 0.3 for an early metal's d and 0.7 for a metal's p."}, "notes": ["Our DFT code projects the states on free atoms' orbitals, made orthogonal by Löwdin's method, and our own script averages over energy, so counts and shares are approximate.", "A shell's centre is the mean energy of the middle 80% of its filled states, over all its element's atoms, and its marks are the means around their 10% and 90% points. Its count includes its share of the bonds, so a formally empty shell has one too.", "Energies are from the Fermi level, and states are counted down to −12 eV, or −17 for Yb 5d, As 4s, As 4p and Br 4p. A shell may have gaps between its marks, so its centre is a mean and needn't be a level. Weight in a distant band can pull a mark far out, and the centre too.", "Densities of states are of both spins, and are converged to about 5%, except beside narrow peaks and in dips. Those at the Fermi level are averaged over about 0.1 eV, so beside a steep edge they take in its tail.", "Most metals' empty p shells aren't projected on, so their neighbours' counts and shares take in part of that weight.", "The empty d shell of Ca is projected on for the shares, and not for the counts.", "The d shells of Ca and Yb are wide enough to take in part of the neighbours' states, so their weight in the filled states and at the Fermi level can be too high.", "These states are calculated without spin–orbit coupling, which would split Br 4p and Yb 4f.", "The remaining notes are on the crystal's structure and ground state.", "r²SCAN binds trivalent Yb too weakly, by about 0.6 eV for each Yb atom beyond its usual error, and divalent YbCl₂ by 0.4, in our tests against measurement."], "caution": "Some of these results are doubtful; see the notes after them.", "structure": {"cell": {"a": 4.239, "c": 20.674}, "sites": [["Ca", "3a", 0, 0, 0], ["Yb", "3a", 0, 0, 0.4764], ["As", "3a", 0, 0, 0.7396], ["Br", "3a", 0, 0, 0.237]], "relaxed_in": "r²SCAN+rVV10", "starting_structure": "a calculated one from the Open Quantum Materials Database"}, "values": {"filled_shells": {"Yb 5d": {"electrons_per_atom": 1.5, "centre_eV": null, "lower_mark_eV": null, "upper_mark_eV": -1.5}, "Yb 4f": {"electrons_per_atom": 13.9, "centre_eV": -0.12, "lower_mark_eV": -0.2, "upper_mark_eV": -0.1}, "As 4s": {"electrons_per_atom": 1.5, "centre_eV": -10.78, "lower_mark_eV": -11.1, "upper_mark_eV": -10.3}, "As 4p": {"electrons_per_atom": 4.4, "centre_eV": -2.63, "lower_mark_eV": -3.5, "upper_mark_eV": -2.0}, "Br 4p": {"electrons_per_atom": 5.5, "centre_eV": -6.36, "lower_mark_eV": -7.0, "upper_mark_eV": -5.7}}, "states_at_the_fermi_level_per_eV_per_atom": 0.37, "mean_states_per_eV_per_atom_in_ranges_from_the_fermi_level": {"−1.5 to 0 eV": 2.33, "−0.3 to 0 eV": 11.67, "0 to 0.3 eV": 0.081, "0 to 1.5 eV": 0.31}, "shares_at_the_fermi_level_percent": {"Yb 4f": 98, "Ca 3d": 1, "Yb 5d": 1, "As 4p": 1}, "states_at_the_fermi_level_per_eV_per_atom_of_its_element": {"Ca 3d": 0.011, "Yb 5d": 0.01, "Yb 4f": 1.46, "As 4s": 0.0, "As 4p": 0.009, "Br 4p": 0.002}}, "ground_state": {"method": "r²SCAN+rVV10", "program": "our DFT code", "energy_above_hull_meV_per_atom": 29, "magnetic_order": "none"}, "notes_on_the_results": {"notes": ["Part of Yb 5d lies far down, among the s bands, which pull its lower mark down to −10.7 eV, and can pull its centre too, which comes out at −4.55 eV, so neither is given as a value.", "Averaged over about 0.1 eV, the curve that gives the ranges' means has 5.977 at its own Fermi level, so the figures at the Fermi level depend much on how the states are smeared and sampled.", "Within 1.5 eV of the Fermi level the density of states, per eV and atom and averaged over about 0.1 eV, is highest (16.92) at −0.10 eV. It stays above half of that from −0.23 to −0.03 eV. Unaveraged, it is under 0.002, as in a gap or a very light band, from about −1.73 to −0.18 eV.", "The remaining notes are on the crystal's structure and ground state.", "r²SCAN puts ytterbium's filled 4f states too high, which often closes a gap. In that functional the crystal's electrons nearly fill whole bands, so the real one may well be a semiconductor."]}, "run_times": {"this_property": ["Our DFT code, r²SCAN+rVV10 single point with density of states, 2 runs (4 atoms, 10×10×10 k-mesh, 18×18×18 k-mesh for the density of states): 18 to 42 s each on 16 vCPUs.", "Of these, the runs added for the analysis of the shells (methods run: r²SCAN+rVV10) used 11 vCPU-minutes.", "Of these, the runs added for the analysis of the Fermi level (methods run: r²SCAN+rVV10) used 4.8 vCPU-minutes.", "A calculation may also rest on runs that weren't added for it."]}}